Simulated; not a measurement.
{"series": "Ions by the loss of O from MoOIₙ, in the gas", "what_changes": "the number of I ligands, n", "about": "These values are gathered from the members' own records, and the series may have further members that aren't given here. A pair of members is compared in the methods that have both. The methods disagree on it if two put it in opposite orders, each by more than any stated margin, and it's otherwise too close to tell if one is within that margin. Signs are counted likewise. A percentage is null where the mean size is within the margin. Agreement between methods doesn't show that they're right.", "quantities": [{"quantity": "the threshold at 0 K of dissociative attachment, with the electron on what is lost, in eV", "methods_and_checks": ["A threshold is the least energy that an electron has to bring for the parts at rest, with no barrier or resonance calculated, and a negative one means that the step gives out energy. Single points in PySCF, in a triple-zeta basis with diffuse functions (quadruple zeta for CCSD(T)), on ωB97X-D3(BJ) structures, with a shared spin–orbit shift and, unless the value is vertical, zero-point energy. A member may never have been made. Each ion has the lowest form that any start reached. Other isomers weren't searched for, and may lie lower. Thresholds of attachment aren't checked against measurements."], "members": [{"member": "e⁻ + MoO → Mo + O⁻", "ωB97M-V": 3.7, "PBE0-D3(BJ)": 3.68, "r²SCAN-D4": 3.85, "B2GP-PLYP-D3(BJ)": 4.08, "CCSD(T)": 3.94}, {"member": "e⁻ + MoOI2 → MoI2 + O⁻", "note": "ωB97M-V is 0.36 eV from CCSD(T) for this value, so the main value is unsure. CCSD(T) is unsure, since its triples move it by 0.61 eV for this value.", "ωB97M-V": 4.97, "PBE0-D3(BJ)": 4.99, "r²SCAN-D4": 5.21, "B2GP-PLYP-D3(BJ)": 5.49, "CCSD(T)": 5.33}], "agreement": {"margin": 0.05, "all methods": {"on_each_member's_sign": {"agree": 2, "disagree": 0}, "on_each_pair's_order": {"agree": 1, "disagree": 0}}, "PBE0-D3(BJ) against ωB97M-V": {"on_each_member's_sign": {"agree": 2, "disagree": 0}, "on_each_pair's_order": {"agree": 1, "disagree": 0}, "mean_difference": 0.0, "mean_absolute_difference_as_percent_of_the_mean_size": 0.5, "mean_absolute_difference_in_changes_between_members_as_percent_of_their_mean_size": 3.1}, "r²SCAN-D4 against ωB97M-V": {"on_each_member's_sign": {"agree": 2, "disagree": 0}, "on_each_pair's_order": {"agree": 1, "disagree": 0}, "mean_difference": 0.195, "mean_absolute_difference_as_percent_of_the_mean_size": 4.5, "mean_absolute_difference_in_changes_between_members_as_percent_of_their_mean_size": 7.1}, "B2GP-PLYP-D3(BJ) against ωB97M-V": {"on_each_member's_sign": {"agree": 2, "disagree": 0}, "on_each_pair's_order": {"agree": 1, "disagree": 0}, "mean_difference": 0.45, "mean_absolute_difference_as_percent_of_the_mean_size": 10.4, "mean_absolute_difference_in_changes_between_members_as_percent_of_their_mean_size": 11.0}, "CCSD(T) against ωB97M-V": {"on_each_member's_sign": {"agree": 2, "disagree": 0}, "on_each_pair's_order": {"agree": 1, "disagree": 0}, "mean_difference": 0.3, "mean_absolute_difference_as_percent_of_the_mean_size": 6.9, "mean_absolute_difference_in_changes_between_members_as_percent_of_their_mean_size": 9.4}}}, {"quantity": "the threshold at 0 K of dissociative ionisation, in eV", "methods_and_checks": ["A threshold is the least energy that an electron has to bring for the parts at rest, with no barrier or resonance calculated, and a negative one means that the step gives out energy. Single points in PySCF, in a triple-zeta basis with diffuse functions (quadruple zeta for CCSD(T)), on ωB97X-D3(BJ) structures, with a shared spin–orbit shift and, unless the value is vertical, zero-point energy. A member may never have been made. Each ion has the lowest form that any start reached. Other isomers weren't searched for, and may lie lower. The check that follows covers only the members that are marked as within it. On 16 measured thresholds of dissociative ionisation (of halomethanes, three hydrides and three carbonyls), ωB97M-V is off by a mean of 0.25 eV (2.1%), which passes the limit of 3% that was set beforehand, as do its trends."], "members": [{"member": "e⁻ + MoO → Mo⁺ + O + 2 e⁻", "note": "CCSD(T) is unsure, since its triples move it by 0.78 eV for this value.", "ωB97M-V": 12.08, "PBE0-D3(BJ)": 12.24, "r²SCAN-D4": 12.81, "B2GP-PLYP-D3(BJ)": 12.43, "CCSD(T)": 12.42}, {"member": "e⁻ + MoOI2 → MoI2⁺ + O + 2 e⁻", "ωB97M-V": 14.75, "PBE0-D3(BJ)": 14.48, "r²SCAN-D4": 14.69, "B2GP-PLYP-D3(BJ)": 14.81, "CCSD(T)": 14.79}], "agreement": {"margin": 0.05, "all methods": {"on_each_member's_sign": {"agree": 2, "disagree": 0}, "on_each_pair's_order": {"agree": 1, "disagree": 0}}, "PBE0-D3(BJ) against ωB97M-V": {"on_each_member's_sign": {"agree": 2, "disagree": 0}, "on_each_pair's_order": {"agree": 1, "disagree": 0}, "mean_difference": -0.055, "mean_absolute_difference_as_percent_of_the_mean_size": 1.6, "mean_absolute_difference_in_changes_between_members_as_percent_of_their_mean_size": 16.1}, "r²SCAN-D4 against ωB97M-V": {"on_each_member's_sign": {"agree": 2, "disagree": 0}, "on_each_pair's_order": {"agree": 1, "disagree": 0}, "mean_difference": 0.335, "mean_absolute_difference_as_percent_of_the_mean_size": 2.9, "mean_absolute_difference_in_changes_between_members_as_percent_of_their_mean_size": 29.6}, "B2GP-PLYP-D3(BJ) against ωB97M-V": {"on_each_member's_sign": {"agree": 2, "disagree": 0}, "on_each_pair's_order": {"agree": 1, "disagree": 0}, "mean_difference": 0.205, "mean_absolute_difference_as_percent_of_the_mean_size": 1.5, "mean_absolute_difference_in_changes_between_members_as_percent_of_their_mean_size": 10.9}, "CCSD(T) against ωB97M-V": {"on_each_member's_sign": {"agree": 2, "disagree": 0}, "on_each_pair's_order": {"agree": 1, "disagree": 0}, "mean_difference": 0.19, "mean_absolute_difference_as_percent_of_the_mean_size": 1.4, "mean_absolute_difference_in_changes_between_members_as_percent_of_their_mean_size": 11.2}}}, {"quantity": "the threshold at 0 K of dissociative attachment, with the electron on what remains, in eV", "methods_and_checks": ["A threshold is the least energy that an electron has to bring for the parts at rest, with no barrier or resonance calculated, and a negative one means that the step gives out energy. Single points in PySCF, in a triple-zeta basis with diffuse functions (quadruple zeta for CCSD(T)), on ωB97X-D3(BJ) structures, with a shared spin–orbit shift and, unless the value is vertical, zero-point energy. A member may never have been made. Each ion has the lowest form that any start reached. Other isomers weren't searched for, and may lie lower. Thresholds of attachment aren't checked against measurements."], "members": [{"member": "e⁻ + MoO → Mo⁻ + O", "ωB97M-V": 4.55, "PBE0-D3(BJ)": 4.7, "r²SCAN-D4": 5.01, "B2GP-PLYP-D3(BJ)": 4.89, "CCSD(T)": 4.63}, {"member": "e⁻ + MoOI2 → MoI2⁻ + O", "note": "CCSD(T) is unsure, since its triples move it by 0.90 eV for this value.", "ωB97M-V": 3.53, "PBE0-D3(BJ)": 3.51, "r²SCAN-D4": 3.9, "B2GP-PLYP-D3(BJ)": 4.06, "CCSD(T)": 3.8}], "agreement": {"margin": 0.05, "all methods": {"on_each_member's_sign": {"agree": 2, "disagree": 0}, "on_each_pair's_order": {"agree": 1, "disagree": 0}}, "PBE0-D3(BJ) against ωB97M-V": {"on_each_member's_sign": {"agree": 2, "disagree": 0}, "on_each_pair's_order": {"agree": 1, "disagree": 0}, "mean_difference": 0.065, "mean_absolute_difference_as_percent_of_the_mean_size": 2.1, "mean_absolute_difference_in_changes_between_members_as_percent_of_their_mean_size": 16.7}, "r²SCAN-D4 against ωB97M-V": {"on_each_member's_sign": {"agree": 2, "disagree": 0}, "on_each_pair's_order": {"agree": 1, "disagree": 0}, "mean_difference": 0.415, "mean_absolute_difference_as_percent_of_the_mean_size": 10.3, "mean_absolute_difference_in_changes_between_members_as_percent_of_their_mean_size": 8.8}, "B2GP-PLYP-D3(BJ) against ωB97M-V": {"on_each_member's_sign": {"agree": 2, "disagree": 0}, "on_each_pair's_order": {"agree": 1, "disagree": 0}, "mean_difference": 0.435, "mean_absolute_difference_as_percent_of_the_mean_size": 10.8, "mean_absolute_difference_in_changes_between_members_as_percent_of_their_mean_size": 18.6}, "CCSD(T) against ωB97M-V": {"on_each_member's_sign": {"agree": 2, "disagree": 0}, "on_each_pair's_order": {"agree": 1, "disagree": 0}, "mean_difference": 0.175, "mean_absolute_difference_as_percent_of_the_mean_size": 4.3, "mean_absolute_difference_in_changes_between_members_as_percent_of_their_mean_size": 18.6}}}]}